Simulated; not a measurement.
{"formula": "Y2BiSb", "space_group": "R-3m", "property": "electron–phonon coupling and superconductivity", "method": {"name": "Harmonic phonons and their coupling to the electrons by linear response in r²SCAN, without spin–orbit coupling, and then the isotropic Eliashberg equations, with an assumed μ* of 0.13, the conventional value (arXiv:cond-mat/9604124), which we take at the phonons' root mean square energy", "program": "dft", "known_error": "In our tests on 39 superconductors it gave 0.3 to 5.5 times the measured transition temperature, and typically 1.3 times, on 20 its λ was typically 1.5 times the value inferred from experiment, and a few metals that hardly superconduct, or don't, got transitions of up to 12 K."}, "notes": ["The mesh of phonons stands for a supercell 13 Å wide. The electrons' smearing of 0.4 eV, with which the phonons were calculated, can hide a weak charge-density wave. For the sums over the Fermi surface, the phonons and their coupling were interpolated onto a much denser mesh.", "Spin–orbit coupling is left out, which may matter with Bi.", "A transition temperature of zero means that none was found down to 0.1 K."], "values": {"electron_phonon_coupling_lambda": 0.1, "lambda_by_the_element_that_moves": {"Y": 0.05, "Bi": 0.02, "Sb": 0.03}, "three_lowest_branches_share_of_lambda_percent": 24, "most_strongly_coupled_share_of_the_zone_that_gives_half_of_lambda_percent": 11, "superconducting_temperature_K": 0.0, "superconducting_temperature_at_other_mu_star_K": {"0.10": 0, "0.16": 0}, "superconducting_temperature_anisotropic_K": 0.0, "sommerfeld_coefficient_with_phonon_enhancement_mJ_per_K2_per_mol_of_formula_units": 1.1, "states_of_both_spins_at_fermi_level_per_eV_per_atom": 0.11, "plasma_energy_eV": 2.1, "root_mean_square_fermi_speed_1e6_m_per_s": 0.69, "coupling_weighted_logarithmic_mean_phonon_energy_meV": 14, "coupling_weighted_root_mean_square_phonon_energy_meV": 16, "lambda_times_mean_square_phonon_energy_meV2": 26, "phonon_energy_below_which_half_of_lambda_lies_meV": 18, "highest_phonon_energy_meV": 22}, "structure": {"cell": {"a": 4.409, "c": 21.614}, "sites": [["Y", "6c", 0, 0, 0.2483], ["Bi", "3a", 0, 0, 0], ["Sb", "3b", 0, 0, 0.5]], "relaxed_in": "r²SCAN+rVV10", "starting_structure": "a calculated one from the Alexandria database"}, "ground_state": {"method": "r²SCAN+rVV10", "program": "dft", "energy_above_hull_meV_per_atom": 1, "magnetic_order": "none"}, "notes_on_the_results": {"notes": ["The values aren't for the structure given, but for the one to which it relaxes again in r²SCAN without dispersion forces, where its volume is 1.4% larger.", "With an eighth of the points on the mesh for the Fermi surface, λ comes out 2% higher. The full mesh's density of states is within 3% of the converged one. The phonons' own mesh wasn't refined. At q = (0, 0, 1.5) and q = (0.5, 0, 0.5) in the reciprocal axes of the cell that is given, where a distortion would double the primitive cell, the phonons are merely interpolated, so an instability there could be missed."]}, "run_times": {"this_property": ["r²SCAN single point (4 atoms, 108 k-points): 3 s on 4 vCPUs (AMD EPYC).", "r²SCAN relaxation (4 atoms, 338 k-points, 4 steps): 6 s on 4 vCPUs (AMD EPYC).", "r²SCAN relaxation (4 atoms, 1,728 k-points, 3 steps): 5 s on 16 vCPUs (AMD EPYC).", "r²SCAN DFPT electron–phonon coupling with its ground state, Boltzmann resistivity and Eliashberg equations (4 atoms, 432 k-points, 16-point q-mesh, 8,192-point fine k- and q-mesh): 10 min on 16 vCPUs (AMD EPYC).", "Together these used 2.8 vCPU-hours."]}}